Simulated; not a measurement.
{"formula": "Ta3W", "space_group": "Cmcm", "property": "surface energy and work function", "of": {"face": "(0 0 1)", "termination": "Ta3W, with Ta3W at 2.31 Å beneath it as cut"}, "method": {"name": "r²SCAN on a slab", "program": "dft", "known_error": "In our r²SCAN tests, work functions were 0.2 eV too low on average and up to 0.7 (37 faces of 16 crystals), and five elements' mean surface energies within 21% of measurement; compounds' are untested."}, "notes": ["The surface stress is rough: in our test on one face of a metal, it went from 0.8 to 1.9 N/m with the mesh and the thickness.", "The cut breaks 29.8 Ta–Ta (2.85 to 3.26 Å), 19.9 Ta–W (2.81 to 3.28 Å) and 3.3 W–W (3.29 Å) bonds per nm², for the two new faces together.", "The slab is bare and stoichiometric. A learned potential (PET-OMat) chose its cut and starting positions, from which r²SCAN relaxed it. A reconstruction may have been missed, and no other thickness was tried.", "The values leave out spin–orbit coupling."], "caution": "The crystal's structure or ground state is in some doubt; see the notes after the results.", "values": {"surface_energy_J_per_m2": 2.82, "work_function_eV": 4.82, "tensile_surface_stress_averaged_over_directions_N_per_m": 3.5, "outer_atoms_move_out_from_slab_middle_A": {"Ta": -0.06, "W": -0.15}}, "structure": {"cell": {"a": 6.546, "b": 9.225, "c": 4.612}, "sites": [["Ta", "4c", 0, 0.1205, 0.25], ["Ta", "8g", 0.244, 0.3748, 0.25], ["W", "4c", 0, 0.6272, 0.25]], "relaxed_in": "r²SCAN", "starting_structure": "a calculated one from the Alexandria database", "slab": {"atoms": 24, "thickness_A": 13.8, "surface_cell": {"a": 5.66, "b": 5.66, "gamma": 109.3}}}, "ground_state": {"method": "r²SCAN", "program": "dft", "energy_above_hull_meV_per_atom": 19, "magnetic_order": "none"}, "notes_on_the_results": {"notes": ["The remaining notes are on the crystal's structure and ground state.", "The crystal lies 19 meV per atom above another structure of this formula, one from Alexandria in space group Immm."]}, "run_times": {"this_property": ["The learned potential PET-OMat, first guess at the structure, which DFT may not use (8 atoms): 9 s on 4 vCPUs (AMD EPYC).", "The learned potential PET-OMat, screening and relaxations of candidate slabs, 3 runs (at most 112 atoms): from 17 s (1 face) to 89 s (13 faces) on 16 vCPUs (AMD EPYC), summing to 2.7 min.", "r²SCAN relaxation in a fixed cell, 5 runs (24 atoms, cell with vacuum): from 28 s (49 k-points, 5 steps) to 90 s (56 k-points, 6 steps) on 16 vCPUs (Intel Xeon), summing to 4.0 min.", "r²SCAN single point, 8 runs: from 16 s (8 atoms, 1,500 k-points) to 79 s (24 atoms, 120 k-points, cell with vacuum) on 16 vCPUs, summing to 5.6 min.", "Together these used 3.3 vCPU-hours.", "These runs were for 5 cuts of its faces together."]}}